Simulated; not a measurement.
{"series": "Ions by the loss of H from fluoropropenes, in the gas", "what_changes": "the number and places of the fluorines", "about": "These values are gathered from the members' own records, and the series may have further members that aren't given here. A pair of members is compared in the methods that have both. The methods disagree on it if two put it in opposite orders, each by more than any stated margin, and it's otherwise too close to tell if one is within that margin. Signs are counted likewise. A percentage is null where the mean size is within the margin. Agreement between methods doesn't show that they're right.", "quantities": [{"quantity": "the threshold at 0 K of dissociative attachment, with the electron on what is lost, in eV", "methods_and_checks": ["A threshold is the least energy that an electron has to bring for the parts at rest, with no barrier or resonance calculated, and a negative one means that the step gives out energy. Single points in PySCF, in a triple-zeta basis with diffuse functions (quadruple zeta for CCSD(T)), on ωB97X-D3(BJ) structures, with a shared spin–orbit shift and, unless the value is vertical, zero-point energy. A member may never have been made. Each ion has the lowest form that any start reached. Other isomers weren't searched for, and may lie lower. Thresholds of attachment aren't checked against measurements."], "members": [{"member": "e⁻ + C3H6 → CH3CCH2 + H⁻", "ωB97M-V": 3.8, "PBE0-D3(BJ)": 3.8, "r²SCAN-D4": 3.62, "B2GP-PLYP-D3(BJ)": 3.99, "CCSD(T)": 3.85}, {"member": "e⁻ + C3H6 → CH3CHCH + H⁻", "ωB97M-V": 3.98, "PBE0-D3(BJ)": 4.0, "r²SCAN-D4": 3.83, "B2GP-PLYP-D3(BJ)": 4.17, "CCSD(T)": 4.01}, {"member": "e⁻ + C3H6 → allyl + H⁻", "ωB97M-V": 2.94, "PBE0-D3(BJ)": 2.94, "r²SCAN-D4": 2.74, "B2GP-PLYP-D3(BJ)": 3.14, "CCSD(T)": 3.0}, {"member": "e⁻ + CH3CF=CH2 → CH2CFCH2 + H⁻", "ωB97M-V": 3.02, "PBE0-D3(BJ)": 3.03, "r²SCAN-D4": 2.84, "B2GP-PLYP-D3(BJ)": 3.23, "CCSD(T)": 3.08}, {"member": "e⁻ + CH3CF=CH2 → CH3CFCH + H⁻", "ωB97M-V": 4.16, "PBE0-D3(BJ)": 4.18, "r²SCAN-D4": 4.01, "B2GP-PLYP-D3(BJ)": 4.34, "CCSD(T)": 4.18}, {"member": "e⁻ + CH2FCH=CH2 → CH2FCCH2 + H⁻", "ωB97M-V": 3.88, "PBE0-D3(BJ)": 3.89, "r²SCAN-D4": 3.71, "B2GP-PLYP-D3(BJ)": 4.07, "CCSD(T)": 3.93}, {"member": "e⁻ + CH2FCH=CH2 → CH2FCHCH + H⁻", "ωB97M-V": 4.0, "PBE0-D3(BJ)": 4.03, "r²SCAN-D4": 3.86, "B2GP-PLYP-D3(BJ)": 4.18, "CCSD(T)": 4.02}, {"member": "e⁻ + CH2FCH=CH2 → CHFCHCH2 + H⁻", "ωB97M-V": 2.77, "PBE0-D3(BJ)": 2.75, "r²SCAN-D4": 2.55, "B2GP-PLYP-D3(BJ)": 2.99, "CCSD(T)": 2.87}, {"member": "e⁻ + CF3CF=CH2 → CF3CFCH + H⁻", "ωB97M-V": 4.18, "PBE0-D3(BJ)": 4.21, "r²SCAN-D4": 4.04, "B2GP-PLYP-D3(BJ)": 4.38, "CCSD(T)": 4.21}, {"member": "e⁻ + CF3CH=CHF → CF3CCHF + H⁻", "ωB97M-V": 4.25, "PBE0-D3(BJ)": 4.24, "r²SCAN-D4": 4.07, "B2GP-PLYP-D3(BJ)": 4.44, "CCSD(T)": 4.28}, {"member": "e⁻ + CF3CH=CHF → CF3CHCF + H⁻", "ωB97M-V": 4.11, "PBE0-D3(BJ)": 4.1, "r²SCAN-D4": 3.93, "B2GP-PLYP-D3(BJ)": 4.29, "CCSD(T)": 4.13}, {"member": "e⁻ + CF3CH=CF2 → CF3CCF2 + H⁻", "ωB97M-V": 4.32, "PBE0-D3(BJ)": 4.31, "r²SCAN-D4": 4.14, "B2GP-PLYP-D3(BJ)": 4.51, "CCSD(T)": 4.35}, {"member": "e⁻ + CF3CF=CHF → CF3CFCF + H⁻", "ωB97M-V": 4.22, "PBE0-D3(BJ)": 4.21, "r²SCAN-D4": 4.04, "B2GP-PLYP-D3(BJ)": 4.41, "CCSD(T)": 4.25}], "agreement": {"margin": 0.05, "all methods": {"on_each_member's_sign": {"agree": 13, "disagree": 0}, "on_each_pair's_order": {"agree": 71, "disagree": 0, "too_close_to_tell": 7}}, "PBE0-D3(BJ) against ωB97M-V": {"on_each_member's_sign": {"agree": 13, "disagree": 0}, "on_each_pair's_order": {"agree": 71, "disagree": 0, "too_close_to_tell": 7}, "mean_difference": 0.00462, "mean_absolute_difference_as_percent_of_the_mean_size": 0.4, "mean_absolute_difference_in_changes_between_members_as_percent_of_their_mean_size": 3.4}, "r²SCAN-D4 against ωB97M-V": {"on_each_member's_sign": {"agree": 13, "disagree": 0}, "on_each_pair's_order": {"agree": 71, "disagree": 0, "too_close_to_tell": 7}, "mean_difference": -0.173, "mean_absolute_difference_as_percent_of_the_mean_size": 4.5, "mean_absolute_difference_in_changes_between_members_as_percent_of_their_mean_size": 4.5}, "B2GP-PLYP-D3(BJ) against ωB97M-V": {"on_each_member's_sign": {"agree": 13, "disagree": 0}, "on_each_pair's_order": {"agree": 73, "disagree": 0, "too_close_to_tell": 5}, "mean_difference": 0.193, "mean_absolute_difference_as_percent_of_the_mean_size": 5.1, "mean_absolute_difference_in_changes_between_members_as_percent_of_their_mean_size": 2.2}, "CCSD(T) against ωB97M-V": {"on_each_member's_sign": {"agree": 13, "disagree": 0}, "on_each_pair's_order": {"agree": 73, "disagree": 0, "too_close_to_tell": 5}, "mean_difference": 0.0408, "mean_absolute_difference_as_percent_of_the_mean_size": 1.1, "mean_absolute_difference_in_changes_between_members_as_percent_of_their_mean_size": 4.2}}}, {"quantity": "the threshold at 0 K of dissociative ionisation, in eV"}, {"quantity": "the threshold at 0 K of dissociative attachment, with the electron on what remains, in eV", "methods_and_checks": ["A threshold is the least energy that an electron has to bring for the parts at rest, with no barrier or resonance calculated, and a negative one means that the step gives out energy. Single points in PySCF, in a triple-zeta basis with diffuse functions (quadruple zeta for CCSD(T)), on ωB97X-D3(BJ) structures, with a shared spin–orbit shift and, unless the value is vertical, zero-point energy. A member may never have been made. Each ion has the lowest form that any start reached. Other isomers weren't searched for, and may lie lower. Thresholds of attachment aren't checked against measurements."], "members": [{"member": "e⁻ + C3H6 → CH3CCH2⁻ + H", "ωB97M-V": 3.92, "PBE0-D3(BJ)": 3.93, "r²SCAN-D4": 3.88, "B2GP-PLYP-D3(BJ)": 3.93, "CCSD(T)": 3.91}, {"member": "e⁻ + C3H6 → CH3CHCH⁻ + H", "ωB97M-V": 3.97, "PBE0-D3(BJ)": 3.99, "r²SCAN-D4": 3.96, "B2GP-PLYP-D3(BJ)": 3.99, "CCSD(T)": 3.97}, {"member": "e⁻ + C3H6 → allyl⁻ + H", "ωB97M-V": 3.21, "PBE0-D3(BJ)": 3.13, "r²SCAN-D4": 3.09, "B2GP-PLYP-D3(BJ)": 3.18, "CCSD(T)": 3.24}, {"member": "e⁻ + CH3CF=CH2 → CH2CFCH2⁻ + H", "ωB97M-V": 2.89, "PBE0-D3(BJ)": 2.84, "r²SCAN-D4": 2.79, "B2GP-PLYP-D3(BJ)": 2.87, "CCSD(T)": 2.95}, {"member": "e⁻ + CH3CF=CH2 → CH3CFCH⁻ (as loosely held pieces) + H", "note": "CH3CFCH⁻ has 1 stretched or broken C–F bond (3.73 Å). Without the long bond, its pieces are C3H4 (Hirshfeld charge -0.28) and F (Hirshfeld charge -0.72). So this value isn't comparable with an intact ion's.", "ωB97M-V": 2.91, "PBE0-D3(BJ)": 2.98, "r²SCAN-D4": 2.94, "B2GP-PLYP-D3(BJ)": 2.73, "CCSD(T)": 2.82}, {"member": "e⁻ + CH2FCH=CH2 → CH2FCCH2⁻ (as loosely held pieces) + H", "note": "CH2FCCH2⁻ has 1 stretched or broken C–F bond (2.67 Å). Without the long bond, its pieces are C3H4 (Hirshfeld charge -0.33) and F (Hirshfeld charge -0.67). So this value isn't comparable with an intact ion's.", "ωB97M-V": 2.48, "PBE0-D3(BJ)": 2.45, "r²SCAN-D4": 2.34, "B2GP-PLYP-D3(BJ)": 2.39, "CCSD(T)": 2.48}, {"member": "e⁻ + CH2FCH=CH2 → CH2FCHCH⁻ + H", "ωB97M-V": 3.51, "PBE0-D3(BJ)": 3.56, "r²SCAN-D4": 3.52, "B2GP-PLYP-D3(BJ)": 3.54, "CCSD(T)": 3.54}, {"member": "e⁻ + CH2FCH=CH2 → CHFCHCH2⁻ + H", "ωB97M-V": 3.02, "PBE0-D3(BJ)": 2.93, "r²SCAN-D4": 2.88, "B2GP-PLYP-D3(BJ)": 3.0, "CCSD(T)": 3.08}, {"member": "e⁻ + CF3CF=CH2 → CF3CFCH⁻ + H", "ωB97M-V": 2.6, "PBE0-D3(BJ)": 2.66, "r²SCAN-D4": 2.61, "B2GP-PLYP-D3(BJ)": 2.63, "CCSD(T)": 2.65}, {"member": "e⁻ + CF3CH=CHF → CF3CCHF⁻ + H", "ωB97M-V": 2.28, "PBE0-D3(BJ)": 2.33, "r²SCAN-D4": 2.26, "B2GP-PLYP-D3(BJ)": 2.29, "CCSD(T)": 2.33}, {"member": "e⁻ + CF3CH=CHF → CF3CHCF⁻ + H", "ωB97M-V": 2.41, "PBE0-D3(BJ)": 2.52, "r²SCAN-D4": 2.47, "B2GP-PLYP-D3(BJ)": 2.47, "CCSD(T)": 2.48}, {"member": "e⁻ + CF3CH=CF2 → CF3CCF2⁻ + H", "ωB97M-V": 2.02, "PBE0-D3(BJ)": 2.08, "r²SCAN-D4": 2.01, "B2GP-PLYP-D3(BJ)": 2.03, "CCSD(T)": 2.05}, {"member": "e⁻ + CF3CF=CHF → CF3CFCF⁻ + H", "ωB97M-V": 2.13, "PBE0-D3(BJ)": 2.24, "r²SCAN-D4": 2.18, "B2GP-PLYP-D3(BJ)": 2.17, "CCSD(T)": 2.18}], "agreement": {"margin": 0.05, "all methods": {"on_each_member's_sign": {"agree": 13, "disagree": 0}, "on_each_pair's_order": {"agree": 74, "disagree": 3, "too_close_to_tell": 1}}, "PBE0-D3(BJ) against ωB97M-V": {"on_each_member's_sign": {"agree": 13, "disagree": 0}, "on_each_pair's_order": {"agree": 74, "disagree": 1, "too_close_to_tell": 3}, "mean_difference": 0.0223, "mean_absolute_difference_as_percent_of_the_mean_size": 2.1, "mean_absolute_difference_in_changes_between_members_as_percent_of_their_mean_size": 10.3}, "r²SCAN-D4 against ωB97M-V": {"on_each_member's_sign": {"agree": 13, "disagree": 0}, "on_each_pair's_order": {"agree": 74, "disagree": 2, "too_close_to_tell": 2}, "mean_difference": -0.0323, "mean_absolute_difference_as_percent_of_the_mean_size": 2.0, "mean_absolute_difference_in_changes_between_members_as_percent_of_their_mean_size": 10.9}, "B2GP-PLYP-D3(BJ) against ωB97M-V": {"on_each_member's_sign": {"agree": 13, "disagree": 0}, "on_each_pair's_order": {"agree": 75, "disagree": 1, "too_close_to_tell": 2}, "mean_difference": -0.01, "mean_absolute_difference_as_percent_of_the_mean_size": 1.5, "mean_absolute_difference_in_changes_between_members_as_percent_of_their_mean_size": 8.7}, "CCSD(T) against ωB97M-V": {"on_each_member's_sign": {"agree": 13, "disagree": 0}, "on_each_pair's_order": {"agree": 75, "disagree": 0, "too_close_to_tell": 3}, "mean_difference": 0.0254, "mean_absolute_difference_as_percent_of_the_mean_size": 1.4, "mean_absolute_difference_in_changes_between_members_as_percent_of_their_mean_size": 6.0}}}]}